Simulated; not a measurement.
{"formula": "PtSi", "space_group": "Cmcm", "property": "phonon-limited electrical resistivity", "method": {"name": "Harmonic phonons and their coupling to the electrons by linear response in r²SCAN, without spin–orbit coupling, and then the Boltzmann equation, whose result our own script scales to the converged plasma energy", "program": "dft", "known_error": "In our tests it gave 0.35 to 1.6 times the measured resistivities of 37 compounds, and typically 0.85 times."}, "notes": ["The mesh of phonons stands for a supercell 11 Å wide. The electrons' smearing of 0.4 eV, with which the phonons were calculated, can hide a weak charge-density wave. For the sums over the Fermi surface, the phonons and their coupling were interpolated onto a much denser mesh.", "The resistivity that is given without an axis is the inverse of the conductivity's mean over directions, the mean free path is a mean too, and the plasma energy a root mean square.", "Spin–orbit coupling is left out, which may matter with Pt.", "In our tests on 20 superconductors, λ in r²SCAN was typically 1.5 times the value inferred from experiment."], "caution": "Some of these results are doubtful; see the notes after them.", "structure": {"cell": {"a": 3.233, "b": 8.591, "c": 4.631}, "sites": [["Pt", "4c", 0, 0.1002, 0.25], ["Si", "4c", 0, 0.8049, 0.25]], "relaxed_in": "r²SCAN", "starting_structure": "a calculated one from the Alexandria database"}, "values": {"resistivity_300K_microohm_cm": 27, "resistivity_by_axis_300K_microohm_cm": {"a": 24, "b": 38, "c": 22}, "resistivity_rise_300K_percent_per_K": 0.38, "resistivity_77K_microohm_cm": 4.4, "resistivity_of_8nm_wire_along_best_of_three_axes_300K_microohm_cm": 36, "current_weighted_mean_free_path_300K_nm": 9.3, "drude_lifetime_300K_fs": 10, "electronic_thermal_conductivity_by_wiedemann_franz_300K_W_per_m_K": 28, "plasma_energy_eV": 4.3, "plasma_energy_by_axis_eV": {"a": 4.0, "b": 3.7, "c": 4.9}, "root_mean_square_fermi_speed_1e6_m_per_s": 0.67, "states_of_both_spins_at_fermi_level_per_eV_per_atom": 0.25, "electron_phonon_coupling_lambda": 0.45, "transport_electron_phonon_coupling": 0.43, "phonon_energy_below_which_half_of_the_transport_coupling_lies_meV": 12, "phonon_energy_below_which_half_of_the_resistivity_at_77K_lies_meV": 9.2}, "measured": ["Measured on PtSi (Pnma): plasma energy 3.69 eV (film, IR ellipsometry).", "Measured on PtSi (Pnma): resistivity 28 μΩ cm.", "Measured on PtSi (Pnma): resistivity 30 μΩ cm.", "Measured on PtSi (Pnma): resistivity 35 μΩ cm."], "ground_state": {"method": "r²SCAN", "program": "dft", "energy_above_hull_meV_per_atom": 73, "magnetic_order": "none"}, "notes_on_the_results": {"notes": ["The density of states is averaged over much less than 0.1 eV, and a mean over that range differs from it.", "In μΩ cm, the resistivity is 1207 times the transport coupling, λ_tr, over the square of the plasma energy in eV, times 0.93 for how fully 300 K excites the phonons, and times 1.00 for the rest: the current favours the states that scatter least, and the bands change within kT of the Fermi level. The rise with temperature and the value at 77 K are by Ziman's formula, which at 77 K lay 10 to 80% above the full Boltzmann equation in our tests.", "The wire is a square one along c, the best of three directions at right angles, whose walls scatter every electron diffusely. Wires in other directions may differ: in our two tests on cubic metals, they gave up to 7% more in NiAl, and about twice as much in ReO₃.", "The mean free path isn't scaled to the converged plasma energy, and its convergence with the mesh for the Fermi surface wasn't checked. With an eighth of the points on the mesh for the Fermi surface, the resistivity comes out within 1%, and changes by up to 3% along single directions, and the wire's differs by under 1%. The full mesh's density of states is within 3% of the converged one. The phonons' own mesh wasn't refined.", "The remaining notes are on the crystal's structure and ground state.", "The crystal lies 73 meV per atom above another structure of this formula, a measured one (COD 2106969) in space group Pnma."]}, "run_times": {"this_property": ["r²SCAN single point (4 atoms, 144 k-points): 7 s on 4 vCPUs (Intel Xeon).", "r²SCAN relaxation (4 atoms, 600 k-points, 7 steps): 19 s on 4 vCPUs (Intel Xeon).", "r²SCAN relaxation (4 atoms, 3,402 k-points, 6 steps): 9 s on 16 vCPUs (AMD EPYC).", "r²SCAN DFPT electron–phonon coupling with its ground state, Boltzmann resistivity and Eliashberg equations (4 atoms, 864 k-points, 32-point q-mesh, 16,384-point fine k- and q-mesh): 20 min on 60 vCPUs (Intel Xeon).", "Together these used 20 vCPU-hours."]}}